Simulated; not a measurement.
{"formula": "SeF4", "space_group": "P2_12_12_1", "property": "electric field gradients and quadrupole couplings", "method": {"name": "r²SCAN+rVV10", "program": "dft", "known_error": "In our tests on 74 crystals, 83 quadrupole couplings of various elements lay typically 10% from the measured ones, and within 25% four times in five, though small ones can be far off."}, "notes": ["The gradients are for atoms at rest. Vzz is the tensor's principal value of largest size. A site's number counts its element's sites in the structure's order.", "The remaining notes are on the crystal's structure and ground state.", "In a crystal of molecules, the gap in r²SCAN+rVV10 was typically 35 to 45% narrower than by G₀W₀ in our tests."], "values": {"sites": {"Se": {"Vzz_1e21_V_per_m2": -29.5, "asymmetry": 0.3}, "F1": {"Vzz_1e21_V_per_m2": 16.6, "asymmetry": 0.16, "Vzz_axis": "towards a neighbouring Se"}, "F2": {"Vzz_1e21_V_per_m2": 24.5, "asymmetry": 0.14, "Vzz_axis": "towards a neighbouring Se"}, "F3": {"Vzz_1e21_V_per_m2": 16.4, "asymmetry": 0.18, "Vzz_axis": "towards a neighbouring Se"}, "F4": {"Vzz_1e21_V_per_m2": 24.4, "asymmetry": 0.12, "Vzz_axis": "towards a neighbouring Se"}}}, "structure": {"cell": {"a": 4.683, "b": 5.396, "c": 11.505}, "sites": [["Se", "4a", 0.1628, 0.0894, 0.125], ["F", "4a", 0.0266, 0.801, 0.1902], ["F", "4a", 0.0601, 0.9328, 0.72], ["F", "4a", 0.1417, 0.6502, 0.5603], ["F", "4a", 0.1822, 0.0932, 0.5225]], "relaxed_in": "r²SCAN+rVV10", "starting_structure": "a calculated one from the Materials Project"}, "ground_state": {"method": "r²SCAN+rVV10", "program": "dft", "energy_above_hull_meV_per_atom": 0, "magnetic_order": "none"}, "notes_on_the_results": {"notes": ["By Löwdin's projections, F1's p orbital along the axis of Vzz holds 1.68 electrons, and the two across it 1.94 each on average; F2's p orbital along the axis of Vzz holds 1.59 electrons, and the two across it 1.94 each on average; F4's p orbital along the axis of Vzz holds 1.59 electrons, and the two across it 1.94 each on average. These counts move charge from anions to cations, so they compare only between sites with like neighbours, and to about 0.03 electron. In our tests such counts followed large changes of a gradient, but not always those of about 10%."]}, "run_times": {"this_property": ["r²SCAN+rVV10 single point with electric field gradients (20 atoms, 144 k-points): 13 s on 16 vCPUs (AMD EPYC).", "r²SCAN+rVV10 single point (20 atoms, 144 k-points): 17 s on 16 vCPUs (AMD EPYC).", "Together these used 8.0 vCPU-minutes."]}}